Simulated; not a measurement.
{"formula": "CoPd3As2", "space_group": "Ibam", "property": "relaxed structure and formation energy", "method": {"name": "r²SCAN", "program": "dft", "known_error": "On magnetic metals in our tests, it missed measured formation enthalpies by 0.08 eV per atom and volumes by 2% on average. Its competing phases and elements may have used any of our builds. Put on one zero, their energies agreed within 0.13 meV per atom in nine of ten, but about one magnetic run in fifty ended in another state."}, "notes": ["A learned potential took the relaxation's first steps, and DFT finished it. No distortion of lower symmetry was looked for, except any that an order of spins or orbitals brings, so the crystal may be unstable against one.", "The hull is built from a list of measured and predicted phases of these elements, in the same method. Most of those were relaxed by a learned potential and then loosely by DFT, which in a few left the potential's cell as it was.", "In our tests the cohesive energies of 22 transition metals missed by 0.4 eV per atom on average, and a compound carries its elements' errors in proportion.", "The states at the Fermi level are averaged over about 0.1 eV.", "A label such as Pd1 counts that element's sites, in the structure's order.", "Our list of phases has no other structure of this formula, so none was compared.", "r²SCAN puts the magnetic metals Cr, Fe and Co too low in energy beside many of their compounds, so one that has been made can seem unstable, most of all where that element is among its competing phases. In our tests, the formation energies of CoSb, Co₂P, Zr₂Co, HfCo₂, FeGe, FeSi and Cr₃Si lay about 0.1 to 0.2 eV per atom above measured ones, but those of Pt's alloys with Cr or Fe (CrPt₃, FePt, FePt₃ and Fe₃Pt) lay about as far below."], "caution": "Some of these results are doubtful; see the notes after them.", "structure": {"cell": {"a": 5.595, "b": 12.042, "c": 5.361}, "sites": [["Co", "4a", 0, 0, 0.25], ["Pd", "4b", 0.5, 0, 0.25], ["Pd", "8j", 0.2313, 0.1807, 0], ["As", "8j", 0.2156, 0.8799, 0]], "relaxed_in": "r²SCAN", "before_relaxation": {"source": "a calculated one from the Alexandria database", "space_group": "Ibam", "cell": {"a": 5.634, "b": 12.208, "c": 5.373}, "sites": [["Co", "4a", 0, 0, 0.25], ["Pd", "4b", 0.5, 0, 0.25], ["Pd", "8j", 0.2328, 0.1807, 0], ["As", "8j", 0.2167, 0.8791, 0]]}}, "values": {"formation_energy_eV_per_atom": -0.289, "energy_above_hull_meV_per_atom": 39, "cohesive_energy_eV_per_atom": 4.08, "band_gap_eV": 0.0, "states_at_fermi_level_per_eV_per_atom": 0.38, "unenhanced_sommerfeld_coefficient_mJ_per_K2_per_mol_of_atoms": 0.9, "density_g_per_cm3": 9.71, "volume_Å3_per_atom": 15.05, "magnetic_order": "antiferromagnetic", "kind_of_order_is_decided_in_this_method": false, "net_moment_μB_per_formula_unit": 0.0, "dimensions_of_bonding": 3, "is_polar": false, "nearest_neighbours_Å": {"Co–As": 2.31, "Pd–As": 2.42}, "neighbours": {"Co": "4 As at 2.31 Å, 2 Co at 2.68 Å and 6 Pd (2 at 2.80 and 4 at 2.86 Å) [CoAs₄ tetrahedron, angles 103 to 117°]", "Pd1": "4 As at 2.53 Å, 6 Pd (2 at 2.68 and 4 at 2.96 Å) and 2 Co at 2.80 Å [PdAs₄ tetrahedron, angles 102 to 116°]", "Pd2": "5 As (4 at 2.42 to 2.78 and 1 at 3.18 Å), 2 Co at 2.86 Å and 6 Pd (2 at 2.96, 2 at 3.16 and 2 at 3.26 Å) [1 more As at 3.62 Å]", "As": "2 Co at 2.31 Å and 7 Pd (6 at 2.42 to 2.78 and 1 at 3.18 Å)"}, "lowest_mixture_of_other_formulas": [{"formula": "Pd5As2", "space_group": "P6_3", "share_of_atoms": 0.5, "formation_energy_eV_per_atom": -0.376, "structure_is_by_analogy": true}, {"formula": "CoPdAs", "space_group": "P4/nmm", "share_of_atoms": 0.429, "formation_energy_eV_per_atom": -0.279, "structure_is_by_analogy": true}, {"formula": "CoAs2", "space_group": "P2_1/c", "share_of_atoms": 0.071, "formation_energy_eV_per_atom": -0.277, "structure_is_from": "the Materials Project"}], "energy_above_that_mixture_meV_per_atom": 39}, "notes_on_the_results": {"notes": ["Through its 4 As, Co shares edges with 2 Co and 6 Pd, and corners with 16 Pd. Through its 4 As, Pd1 shares edges with 2 Co and 6 Pd, and corners with 4 Co and 12 Pd (Pd–As–Pd 119 to 140°). Through its 5 As, Pd2 shares edges with 2 Co and 10 Pd, and corners with 6 Co and 10 Pd (Pd–As–Pd 119 to 150°).", "The formation energy is relative to ferromagnetic fcc Co (lower in r²SCAN than its usual form), fcc Pd (ferromagnetic in r²SCAN, unlike the real metal; the moments lower that metal by about 10 meV per Pd atom) and black As (not its usual form).", "The magnetic order is undecided, since the lowest states are too close to rank with confidence. DFT often gives a metal weak moments that the real one lacks, so this one's may not be real."]}, "run_times": {"relaxation_and_ground_state": ["The learned potential PET-OMat, first guess at the structure, which DFT may not use (12 atoms): 20 s on 4 vCPUs (AMD EPYC).", "r²SCAN single point, 2 runs (12 atoms): 40 s (72 k-points, spin-polarised) and 41 s (256 k-points, light settings) on 4 vCPUs (Intel Xeon).", "r²SCAN single point, 6 runs (spin-polarised): from 27 s to 50 s (both of those: 12 atoms, 256 k-points, light settings) on 16 vCPUs (Intel Xeon), summing to 4.2 min.", "r²SCAN relaxation, 3 runs (12 atoms, spin-polarised): from 49 s (480 k-points, 5 steps) to 2.1 min (200 k-points, 10 steps) on 16 vCPUs (Intel Xeon), summing to 3.8 min.", "r²SCAN single point, 4 runs (24 atoms, 128 k-points, spin-polarised, light settings): 46 s to 3.6 min each on 16 vCPUs, summing to 8.6 min.", "r²SCAN single point with band energies (24 atoms, 240 k-points, bands at 133 k-points, spin-polarised): 84 s on 16 vCPUs (AMD EPYC).", "Together these used 4.9 vCPU-hours."]}}